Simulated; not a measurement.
{"formula": "Mn3Al2Si3O12", "space_group": "Ia-3d", "property": "the elastic constants, and the bulk, shear and Young's moduli", "method": {"name": "small strains, starting from the crystal as relaxed in r²SCAN+D3", "program": "our DFT code", "run_in": "r²SCAN+D3", "as_run": ["Our DFT code strained the relaxed crystal, in r²SCAN+D3."], "in_general": "The cell is strained slightly along each independent direction, its atoms are relaxed, and the elastic constants are read from the stresses, in the ground state's own method and magnetic order. The moduli are Hill's means for a dense polycrystal at 0 K. They say how a perfect crystal gives at first, and nothing of when it yields or breaks. Our DFT code, VASP or ABINIT gives the forces and stresses, and our own scripts fit the constants to them. Outside our DFT code they also relax the atoms, and they correct VASP's stress for its cutoff."}, "notes": ["Our DFT code strained the relaxed crystal, in r²SCAN+D3."], "caution": "Some of these results are doubtful; see the notes after them.", "values": {"bulk_modulus_in_GPa": 183, "shear_modulus_in_GPa": 96, "Young's_modulus_in_GPa": 245}, "structure": {"cell": {"a": 11.569}, "sites": [["Mn", "24c", 0.125, 0, 0.25], ["Al", "16a", 0, 0, 0], ["Si", "24d", 0.375, 0, 0.25], ["O", "96h", 0.035, 0.0482, 0.6521]], "relaxed_in": "r²SCAN+D3", "starting_structure": "a measured one from the Crystallography Open Database"}, "notes_on_the_results": {"notes": ["Elastic constants in GPa (atoms relaxed under strains of about 1%, averaged over magnetic domains): C₁₁ = 316, C₁₂ = 117, C₄₄ = 93.6.", "A polycrystal, by Hill's mean: bulk modulus 183 GPa, shear modulus 95.9 GPa, Young's modulus 245 GPa, Poisson's ratio 0.28."], "on_the_method": {"caveats": ["D3's coefficients change steeply with this crystal's size, which may have given it a false cell, energy, modulus or magnetic order."]}}, "run_times": {"this_calculation": ["Our DFT code, r²SCAN+D3 relaxation in a fixed cell for the elastic constants, 5 runs (80 atoms, 3×3×3 k-mesh, spin-polarised): from 1.9 min (4 steps) to 5.5 min (5 steps) on 16 vCPUs (AMD EPYC), summing to 17 min."]}}